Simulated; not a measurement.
{"formula": "SrPO3F", "space_group": "P2_1/c", "property": "elastic stiffness", "method": {"name": "r²SCAN, from the stresses under strains of about 1% with the atoms relaxed, at 0 K", "program": "dft", "known_error": "In our tests of r²SCAN on semiconductors and insulators without moments, the bulk modulus was typically 6% from the measured one (167 crystals), and the shear modulus 4%, mostly too high (57)."}, "notes": ["The constants are the independent ones, in Voigt's notation, with x along a and y in the plane of a and b.", "The first three moduli are a polycrystal's, as Hill's means of Reuss's and Voigt's bounds, and they give the sound speeds and the Debye temperature. The hydrostatic bulk modulus is a single crystal's, in the limit of zero pressure. The minimum conductivity is Cahill's estimate of what vibrations alone would carry in the same solid fully disordered, at high temperature, and isn't the crystal's.", "An elastically stable crystal can still have unstable vibrations.", "The remaining notes are on the crystal's structure and ground state.", "The gap in r²SCAN is typically 20 to 30% too narrow, by our tests."], "structure": {"cell": {"a": 6.707, "b": 7.118, "c": 8.724, "beta": 128.26}, "sites": [["Sr", "4e", 0.1651, 0.1376, 0.271], ["P", "4e", 0.2839, 0.6451, 0.1799], ["O", "4e", 0.1152, 0.6831, 0.6172], ["O", "4e", 0.1985, 0.0136, 0.741], ["O", "4e", 0.3529, 0.5994, 0.0494], ["F", "4e", 0.4419, 0.2042, 0.1224]], "relaxed_in": "r²SCAN", "starting_structure": "a calculated one from the Materials Cloud three-dimensional crystals database, as copied in the data set Massive Atomic Diversity"}, "values": {"bulk_modulus_GPa": 58.7, "shear_modulus_GPa": 32.9, "young_modulus_GPa": 83.2, "poisson_ratio": 0.26, "elastically_stable": true, "elastic_constants_GPa": {"C11": 119, "C12": 32.1, "C13": 24.2, "C22": 151, "C23": 37.0, "C33": 98.2, "C44": 32.6, "C55": 23.1, "C66": 29.4, "C15": -3.7, "C25": -12.3, "C35": -10.7, "C46": -9.5}, "density_g_per_cm3": 3.77, "hydrostatic_bulk_modulus_GPa": 55.9, "bulk_modulus_bounds_GPa": [55.9, 61.6], "shear_modulus_bounds_GPa": [30.5, 35.3], "universal_anisotropy_index": 0.89, "bulk_over_shear_modulus": 1.79, "young_moduli_along_x_y_z_GPa": [109, 129, 84.2], "linear_compressibilities_along_x_y_z_per_TPa": [5.94, 3.97, 7.96], "longitudinal_sound_speed_km_per_s": 5.22, "transverse_sound_speed_km_per_s": 2.95, "mean_sound_speed_km_per_s": 3.29, "debye_temperature_K": 409, "minimum_lattice_thermal_conductivity_W_per_m_K": 1.1}, "ground_state": {"method": "r²SCAN", "program": "dft", "energy_above_hull_meV_per_atom": 0, "magnetic_order": "none"}, "run_times": {"this_property": ["r²SCAN relaxation in a fixed cell for the elastic constants, 9 runs (24 atoms, 60 k-points): from 14 s (2 steps) to 29 s (6 steps) on 16 vCPUs (AMD EPYC), summing to 3.3 min."]}}